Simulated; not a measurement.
{"formula": "Ca2BiInO6", "space_group": "R-3", "property": "phonon spectrum", "method": {"name": "harmonic phonons by finite displacements in r²SCAN", "program": "The DFT code for the forces and phonopy 4.13 for the interpolation, with our own scripts for the force constants and sums", "known_error": "In our tests of r²SCAN on insulators without moments, the highest optical frequency at Γ, without any longitudinal shift, was typically 1.3% from the measured one (91 crystals) and the entropy at 298 K 1.2% (62), with nine in ten within about 6 and 4%, but one soft polar mode was 30% too low."}, "notes": ["The force constants are from frozen waves at 4 distinct wavevectors, on a superlattice that is at least 11 Å across.", "The LO–TO splitting is from Born charges and ε∞ found by perturbation theory with r²SCAN.", "The optical frequencies at Γ are without the shift of the longitudinal modes.", "The sums over the modes are given whether or not the crystal survives to each temperature, and leave out anharmonicity and thermal expansion.", "An instability between the calculated wavevectors could be missed, as could a weak one to a uniform strain.", "The Debye temperature is that of a Debye spectrum with the same mean frequency, and can lie far from the usual one, which rests on the sound waves.", "The dispersion's lines are in the reciprocal axes of the conventional cell, and run from Γ up to the wave that doubles the primitive cell. A point with * is interpolated, which is least sure for the lowest branches, and can make a real mode imaginary. At ζ = 0 the longitudinal modes have their shift for that direction.", "Wavevectors q are in the reciprocal axes of the conventional cell.", "The vibrations are calculated without spin–orbit coupling, which can shift them with such heavy atoms.", "The remaining notes are on the crystal's structure and ground state.", "The gap of an oxide of Zn, Cd, In or tetravalent Sn in r²SCAN is often half the real one."], "structure": {"cell": {"a": 5.766, "c": 14.188}, "sites": [["Ca", "6c", 0, 0, 0.2281], ["Bi", "3a", 0, 0, 0], ["In", "3b", 0, 0, 0.5], ["O", "18f", 0.0183, 0.4055, 0.7549]], "relaxed_in": "r²SCAN", "starting_structure": "a calculated one, made by putting other elements into a structure from the Materials Project or the Crystallography Open Database and relaxing it with the learned potential PET-OMat"}, "values": {"has_imaginary_modes": false, "highest_frequency_cm-1": 668, "optical_frequencies_at_gamma_cm-1": [108, 134, 134, 137, 139, 139, 174, 190, 190, 233, 233, 246, 262, 262, 327, 351, 373, 373, 388, 419, 419, 476, 476, 556, 584, 584, 658], "highest_longitudinal_frequency_at_gamma_cm-1": 659, "frequencies_at_zone_boundary_cm-1": {"q = (0, 1/2, 1)": [54, 84, 99, 105, 121, 127, 143, 157, 174, 185, 186, 195, 197, 215, 248, 264, 298, 314, 353, 381, 396, 412, 431, 453, 493, 546, 578, 582, 633, 659], "q = (1/2, 0, 1/2)": [60, 86, 88, 104, 120, 121, 139, 142, 156, 159, 188, 199, 227, 234, 247, 264, 289, 289, 353, 370, 375, 419, 458, 465, 514, 529, 538, 560, 655, 662], "q = (0, 0, 3/2)": [78, 78, 101, 101, 106, 106, 172, 182, 182, 195, 198, 198, 240, 240, 254, 254, 303, 325, 388, 390, 398, 398, 399, 399, 525, 525, 560, 560, 640, 668]}, "dispersion_cm-1": {"(ζ, 0, 0)": {"ζ = 0": [0, 0, 0, 108, 134, 134, 137, 139, 160, 174, 190, 201, 233, 237, 246, 262, 262, 327, 351, 373, 388, 419, 419, 476, 476, 482, 556, 584, 658, 659], "ζ = 3/4*": [68, 83, 97, 107, 115, 135, 144, 147, 162, 176, 196, 210, 230, 242, 255, 261, 276, 320, 357, 377, 383, 413, 436, 439, 504, 527, 561, 572, 644, 663], "ζ = 3/2": [54, 84, 99, 105, 121, 127, 143, 157, 174, 185, 186, 195, 197, 215, 248, 264, 298, 314, 353, 381, 396, 412, 431, 453, 493, 546, 578, 582, 633, 659]}, "(ζ, ζ, 0)": {"ζ = 0": [0, 0, 0, 108, 134, 134, 137, 139, 160, 174, 190, 201, 233, 237, 246, 262, 262, 327, 351, 373, 388, 419, 419, 476, 476, 482, 556, 584, 658, 659], "ζ = 1/3*": [62, 90, 97, 106, 110, 118, 127, 143, 155, 172, 188, 203, 228, 244, 255, 261, 275, 290, 353, 376, 388, 417, 454, 456, 514, 539, 541, 578, 646, 661], "ζ = 1/2": [54, 84, 99, 105, 121, 127, 143, 157, 174, 185, 186, 195, 197, 215, 248, 264, 298, 314, 353, 381, 396, 412, 431, 453, 493, 546, 578, 582, 633, 659]}, "(0, 0, ζ)": {"ζ = 0": [0, 0, 0, 134, 134, 137, 139, 139, 157, 190, 190, 230, 233, 233, 262, 262, 314, 327, 351, 373, 373, 393, 419, 419, 476, 476, 584, 584, 646, 658], "ζ = 3/4*": [49, 49, 75, 114, 114, 123, 162, 162, 163, 204, 204, 212, 227, 227, 262, 262, 302, 334, 366, 380, 380, 395, 416, 416, 494, 494, 577, 577, 642, 663], "ζ = 3/2": [78, 78, 101, 101, 106, 106, 172, 182, 182, 195, 198, 198, 240, 240, 254, 254, 303, 325, 388, 390, 398, 398, 399, 399, 525, 525, 560, 560, 640, 668]}}, "density_of_states": {"bin_width_cm-1": 40, "percent_of_modes": [0, 5, 12, 11, 10, 8, 9, 4, 4, 7, 6, 4, 4, 4, 5, 1, 6]}, "mean_frequency_cm-1": 302, "mean_frequency_by_element_cm-1": {"Ca": 200, "Bi": 163, "In": 175, "O": 380}, "debye_temperature_of_the_mean_frequency_K": 579, "widest_gap_cm-1": 49, "branch_groups": [{"branches": 18, "range_cm-1": [0, 334], "kinetic_energy_percent": {"O": 39, "Ca": 30, "In": 16, "Bi": 16}}, {"branches": 10, "range_cm-1": [351, 584], "kinetic_energy_percent": {"O": 91}}, {"branches": 2, "range_cm-1": [633, 668], "kinetic_energy_percent": {"O": 96}}], "zero_point_energy_meV_per_atom": 56.1, "vibrational_free_energy_meV_per_atom": {"50 K": 56, "100 K": 54, "200 K": 42, "298 K": 23, "600 K": -76, "1000 K": -264}, "vibrational_entropy_J_per_K_mol_atoms": {"50 K": 1.7, "100 K": 6.3, "200 K": 15.6, "298 K": 23.1, "600 K": 38.6, "1000 K": 50.9}, "isochoric_heat_capacity_J_per_K_mol_atoms": {"50 K": 3.9, "100 K": 9.7, "200 K": 16.9, "298 K": 20.4, "600 K": 23.6, "1000 K": 24.4}, "isochoric_specific_heat_at_298_K_J_per_g_K": 0.407, "mean_on_site_force_constant_N_per_m": {"Ca": 117, "Bi": 489, "In": 258, "O": 164}, "rms_displacement_along_one_axis_at_298_K_Å": {"Ca": 0.102, "Bi": 0.062, "In": 0.066, "O": 0.102}, "rms_displacement_along_one_axis_at_0_K_Å": {"Ca": 0.052, "Bi": 0.027, "In": 0.032, "O": 0.062}, "rms_displacement_by_axis_at_298_K_Å": {"Ca": {"c": 0.127, "perpendicular to c": 0.086}, "Bi": {"c": 0.067, "perpendicular to c": 0.059}, "In": {"c": 0.072, "perpendicular to c": 0.063}, "O": {"c": 0.118, "perpendicular to c": 0.093}}}, "ground_state": {"method": "r²SCAN", "program": "dft", "energy_above_hull_meV_per_atom": 43, "magnetic_order": "none"}, "notes_on_the_results": {"notes": ["The zone's boundary is listed only where a wave doubles the cell. The softest mode there has 40% of its kinetic energy on Bi, 35% on Ca and 19% on O.", "The remaining notes are on the crystal's structure and ground state.", "The crystal lies 43 meV per atom above another structure of this formula, one from Alexandria in space group P2_1/c."]}, "run_times": {"this_property": ["r²SCAN single point, 13 runs (10 atoms, 6×6×6 k-mesh): 13 to 29 s each on 4 vCPUs (AMD EPYC), summing to 5.8 min.", "r²SCAN single point, 38 runs (20 atoms, 108 k-points): 9 to 18 s each on 16 vCPUs (AMD EPYC), summing to 8.9 min.", "r²SCAN DFPT permittivity and Born charges with their ground state (10 atoms, 5×5×5 k-mesh, further k-points of its own for the field's response): 30 s on 16 vCPUs (AMD EPYC).", "phonopy, phonon spectrum and thermal properties from given force constants (10 atoms): 5 s on 4 vCPUs (AMD EPYC).", "phonopy, phonon density of states from given force constants (10 atoms): 3 s on 4 vCPUs (Intel Xeon).", "phonopy, phonon dispersion from given force constants (10 atoms): 2 s on 4 vCPUs (AMD EPYC).", "Together these used 2.9 vCPU-hours."]}}